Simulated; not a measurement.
{"title": "The residual resistivity of RhAl (CsCl type) with vacancies on sites of Rh, 11.8 for each 100 of all its sites, which is 24% of its Rh sites", "composition, at.%": {"Rh": 43.3, "Al": 56.7}, "the perfect crystal": "RhAl (CsCl type), Pm-3m (221)", "series": ["The residual resistivity of RhAl (CsCl type) with vacancies on sites of Rh", "The residual resistivity of RhAl (CsCl type) with defects, about 12 for each 100 of all the crystal's sites", "The residual resistivity of aluminides with vacancies on sites of the other element, about 12 for each 100 of all the crystal's sites"], "method": "The Kubo–Greenwood formula, summed by our own script on the levels and velocities of plane-wave PAW DFT in VASP 6.6.1, in r²SCAN, PBEsol and LDA, all on structures that PBEsol relaxed at 400 eV on 2×2×2 k-points. Each method has one self-consistent run on each cell, on 8 other inequivalent k-points, at 400 eV, with a Gaussian smearing of 0.1 eV and the PBE PAW datasets Al and Rh. The runs have no spin, and no moments were tried. A periodic cell conducts perfectly by itself, so each one's conductivity, as a mean over directions, was summed with an added scattering rate η of 0.1 to 0.5 eV (a Lorentzian's half width), and fitted to 1/(ρ + aη) + cη. The result is the cells' mean ρ, and the extrapolation is our own. The atoms are at rest, so it leaves out phonons, as well as grain boundaries, surfaces, spin–orbit coupling and localisation beyond the cell.", "structures found by": "Three supercells of different shapes each had 106 Rh and 106 Al sites. In each, 25 random Rh atoms were taken out. Each cell was shaken and relaxed on the learned potential PET-MAD, and PBEsol then relaxed its atoms and its cell. The disorder is frozen in, and wasn't annealed. We didn't calculate whether the crystal would hold so much, or would hold it in this form, so a real film may instead have other defects, clusters or a second phase.", "our tests": "We compared about 680 of our results with about 3 defects for each 100 sites, in PBEsol, with the dilute limit by another method and program, which they needn't match exactly. In hosts with ample carriers, about 530 defects with no spin gave a median of 0.99 times that limit, with four fifths between 0.78 and 1.22 times, and all between 0.3 and 2.5. Another 70 weak scatterers, whose limit is under 5 µΩ·cm, gave 0.8 to 2.3 times, and 34 that were run with spin 0.2 to 1.9. In semimetals and other hosts with few carriers, 46 gave 0.1 to 3.3 times. That leaves out the cases that we call unresolved and ten whose guests lay in another place, and no larger amount was compared. The functionals share these errors, so their spread is no bound on them.", "lab check": "This method narrowly passed its lab check on crystals. r²SCAN (or PBEsol, for three with moments) was off by a factor of 1.32 on average, where our limit for passing is 1.35, against the measured residual resistivities of 21 crystals with 2 to 26% of vacancies or solutes. It gave 0.6 to 1.3 times the measured value, but 3.5 times for one nitride whose perfect crystal is unstable. It put in the right order all ten pairs that differ only in amount, and whose measured values differ by over 20%. None had interstitials or exchanged atoms, and none was of NiAl, TiN, Ru, Mo, Rh or Ir.", "results": {"r²SCAN": {"the residual resistivity, in µΩ·cm": 103, "the same from each cell alone, µΩ·cm": [87.9, 114, 106], "the same from η of 0.2 to 0.6 eV, µΩ·cm": 111, "the same for the perfect crystal, which should give zero, µΩ·cm": 0.7, "states at the Fermi level, per eV and atom": 0.25, "the perfect crystal's states there": 0.23}, "PBEsol": {"the residual resistivity, in µΩ·cm": 98.7, "the same from each cell alone, µΩ·cm": [86.0, 107, 103], "the same from η of 0.2 to 0.6 eV, µΩ·cm": 106, "the same for the perfect crystal, which should give zero, µΩ·cm": 0.7, "states at the Fermi level, per eV and atom": 0.28, "the perfect crystal's states there": 0.25}, "LDA": {"the residual resistivity, in µΩ·cm": 99.6, "the same from each cell alone, µΩ·cm": [87.0, 109, 103], "the same from η of 0.2 to 0.6 eV, µΩ·cm": 107, "the same for the perfect crystal, which should give zero, µΩ·cm": 0.7, "states at the Fermi level, per eV and atom": 0.28, "the perfect crystal's states there": 0.25}}, "the methods' range, as % of their mean": 4, "the resistivity over the number of defects for each 100 of all the sites, µΩ·cm": {"r²SCAN": 8.7, "PBEsol": 8.4, "LDA": 8.4}, "each element's rough share of the states at the Fermi level within the atoms' spheres, in r²SCAN, %": {"Rh": 88, "Al": 12}, "the relaxed cells, in PBEsol": {"density, g/cm³": 6.88, "the perfect crystal's density, g/cm³": 8.22, "swelling over the perfect crystal with as many sites, % by volume (unsure by 0.5 points or more)": -2.8, "the largest principal strain of any cell against the perfect crystal, at equal volumes, % (unsure by up to 2 points)": 0.4, "rms move of the atoms from their sites, Å": 0.08, "shortest and typical distance from an atom of the first element to the nearest of the second, Å": {"Rh–Rh": [2.86, 2.9], "Rh–Al": [2.44, 2.52], "Al–Al": [2.66, 2.85]}}, "the first cell": {"vectors, Å": [[-0.012, -11.735, 5.907], [2.936, -5.859, -11.804], [14.741, 2.95, 2.956]], "atoms, Å": [["Al", 4.29, -10.21, -7.32], ["Al", 4.37, -16.09, -4.42], ["Al", 4.28, -13.22, -4.43], ["Al", 4.42, -13.3, -1.46], ["Al", 4.38, -10.28, -4.55], ["Al", 4.4, -10.27, -1.47], ["Al", 4.47, -10.33, 1.53], ["Al", 4.48, -10.29, 4.43], ["Al", 4.33, -7.39, -7.41], ["Al", 4.38, -7.26, -4.43], ["Al", 4.35, -7.26, -1.52], ["Al", 4.45, -7.25, 1.55], ["Al", 4.51, -7.34, 4.47], ["Al", 4.35, -4.33, -7.43], ["Al", 4.41, -4.35, -4.44], ["Al", 4.48, -4.3, -1.42], ["Al", 4.52, -4.37, 1.52], ["Al", 7.3, -10.21, -7.32], ["Al", 4.47, -13.24, 1.54], ["Al", 4.45, -1.51, -1.56], ["Al", 4.44, -1.53, 1.46], ["Al", 7.35, -16.12, -4.45], ["Al", 7.44, -13.19, -4.43], ["Al", 7.41, -13.14, -1.54], ["Al", 7.31, -10.24, -4.41], ["Al", 7.38, -10.3, -1.54], ["Al", 7.31, -10.31, 1.54], ["Al", 7.28, -10.26, 4.46], ["Al", 7.3, -7.31, -7.32], ["Al", 7.31, -7.32, -4.45], ["Al", 7.35, -7.31, -1.49], ["Al", 7.33, -7.26, 1.53], ["Al", 7.36, -7.29, 4.53], ["Al", 10.29, -13.15, -4.51], ["Al", 7.32, -4.39, -7.33], ["Al", 7.39, -4.37, -4.49], ["Al", 7.33, -4.34, -1.41], ["Al", 7.27, -4.4, 1.52], ["Al", 7.39, -4.48, 4.45], ["Al", 7.28, -13.14, 1.54], ["Al", 7.25, -1.44, -1.5], ["Al", 7.31, -1.52, 1.48], ["Al", 10.32, -7.31, -7.34], ["Al", 7.34, -10.23, 7.34], ["Al", 10.21, -13.17, -1.5], ["Al", 10.35, -10.32, -4.45], ["Al", 10.24, -10.3, -1.52], ["Al", 10.3, -10.27, 1.49], ["Al", 10.36, -10.34, 4.49], ["Al", 10.33, -7.3, -4.42], ["Al", 10.3, -7.31, -1.48], ["Al", 10.31, -7.34, 1.48], ["Al", 10.29, -7.27, 4.47], ["Al", 13.23, -13.11, -4.47], ["Al", 10.29, -4.35, -7.34], ["Al", 10.25, -4.33, -4.47], ["Al", 10.35, -4.33, -1.44], ["Al", 10.37, -4.34, 1.5], ["Al", 10.32, -4.42, 4.48], ["Al", 10.24, -1.5, -4.47], ["Al", 10.38, -1.46, -1.42], ["Al", 10.38, -1.47, 1.5], ["Al", 13.29, -7.36, -7.38], ["Al", 10.35, 1.4, 1.43], ["Al", 13.37, -13.19, -1.49], ["Al", 13.31, -10.28, -4.48], ["Al", 13.29, -10.3, -1.5], ["Al", 13.25, -10.25, 1.48], ["Al", 13.23, -10.33, 4.46], ["Al", 13.36, -7.32, -4.41], ["Al", 13.31, -7.25, -1.52], ["Al", 13.27, -7.32, 1.49], ["Al", 13.23, -7.27, 4.48], ["Al", 13.2, -7.26, 7.38], ["Al", 13.29, -4.32, -7.38], ["Al", 13.34, -4.39, -4.4], ["Al", 13.2, -4.31, -1.42], ["Al", 13.24, -4.33, 1.5], ["Al", 13.19, -4.37, 4.46], ["Al", 16.25, -10.13, -4.32], ["Al", 13.32, -1.5, -4.45], ["Al", 13.33, -1.55, -1.56], ["Al", 13.19, -1.49, 1.48], ["Al", 13.32, -1.37, 4.55], ["Al", 13.22, 1.41, 1.42], ["Al", 16.17, -4.34, -7.32], ["Al", 16.13, -13.14, -1.46], ["Al", 16.25, -10.31, -1.5], ["Al", 16.26, -10.3, 1.44], ["Al", 1.51, -13.26, 1.54], ["Al", 16.23, -7.29, -4.4], ["Al", 16.23, -7.34, -1.59], ["Al", 1.46, -10.26, -1.45], ["Al", 1.47, -10.26, 1.5], ["Al", 1.46, -10.29, 4.43], ["Al", 16.25, -4.44, -4.5], ["Al", 16.14, -4.36, -1.51], ["Al", 1.53, -7.27, -1.49], ["Al", 1.49, -7.31, 1.5], ["Al", 4.33, -13.12, -7.31], ["Al", 16.25, -1.47, -4.52], ["Al", 1.45, -4.5, -4.5], ["Al", 1.51, -4.41, -1.49], ["Al", 1.4, -4.33, 1.57], ["Al", 1.5, -1.52, -1.52], ["Al", 4.36, -7.38, -10.32], ["Rh", 14.68, -2.96, 5.87], ["Rh", 14.72, 2.92, 2.94], ["Rh", 2.91, -14.71, -5.94], ["Rh", 2.9, -11.73, -2.92], ["Rh", 2.97, -11.78, 0.05], ["Rh", 2.92, -11.71, 2.96], ["Rh", 2.93, -8.65, -5.83], ["Rh", 2.93, -8.8, -2.94], ["Rh", 2.96, -8.78, 0.02], ["Rh", 2.99, -8.75, 2.99], ["Rh", 2.94, -5.85, -8.89], ["Rh", 2.99, -5.81, 0.06], ["Rh", 2.91, -5.81, 3.02], ["Rh", 2.93, -3.02, -5.86], ["Rh", 2.92, -2.95, -0.01], ["Rh", 2.96, -0.04, -0.03], ["Rh", 5.87, -14.68, -5.91], ["Rh", 5.95, -14.66, -2.96], ["Rh", 5.9, -11.77, -5.89], ["Rh", 5.81, -11.74, -3.0], ["Rh", 5.89, -11.74, -0.05], ["Rh", 5.9, -8.78, -8.83], ["Rh", 5.85, -8.78, -2.95], ["Rh", 5.89, -8.79, 0.02], ["Rh", 5.9, -8.78, 2.95], ["Rh", 5.85, -5.86, -8.82], ["Rh", 5.84, -5.86, -3.02], ["Rh", 5.9, -5.87, -0.02], ["Rh", 5.94, -3.0, -3.01], ["Rh", 5.89, -2.92, 3.04], ["Rh", 5.86, -0.02, 0.06], ["Rh", 8.85, -14.68, -2.95], ["Rh", 8.8, -11.66, -5.88], ["Rh", 8.78, -11.73, 0.04], ["Rh", 8.86, -11.72, 3.0], ["Rh", 8.83, -8.78, -5.86], ["Rh", 8.81, -8.77, -2.95], ["Rh", 8.82, -8.78, 0.01], ["Rh", 8.8, -8.78, 2.99], ["Rh", 8.89, -8.83, 5.9], ["Rh", 8.82, -5.85, -8.81], ["Rh", 8.8, -5.85, -5.9], ["Rh", 8.82, -5.81, -2.96], ["Rh", 8.83, -5.82, 0.0], ["Rh", 8.88, -5.85, 2.95], ["Rh", 8.83, -2.89, -2.89], ["Rh", 8.89, -2.92, 0.06], ["Rh", 8.83, -2.95, 2.98], ["Rh", 8.79, -0.05, 0.01], ["Rh", 11.76, -14.61, -2.97], ["Rh", 11.81, -11.72, -2.94], ["Rh", 11.73, -11.75, -0.02], ["Rh", 11.81, -11.77, 2.95], ["Rh", 11.84, -8.77, -5.9], ["Rh", 11.77, -8.8, -2.97], ["Rh", 11.78, -8.81, -0.02], ["Rh", 11.78, -8.81, 2.98], ["Rh", 11.79, -8.76, 5.88], ["Rh", 11.79, -5.85, -8.85], ["Rh", 11.79, -5.81, -5.88], ["Rh", 11.79, -5.82, -2.94], ["Rh", 11.79, -5.85, 0.01], ["Rh", 11.81, -5.83, 2.97], ["Rh", 11.81, -2.9, -5.94], ["Rh", 11.8, -2.92, -3.0], ["Rh", 11.79, -0.03, 2.98], ["Rh", 14.71, -14.65, -3.03], ["Rh", 14.69, -11.7, 0.04], ["Rh", 14.76, -11.74, 2.94], ["Rh", 14.69, -8.82, -2.92], ["Rh", 14.74, -8.76, -0.01], ["Rh", 14.75, -8.79, 2.97], ["Rh", 14.7, -8.82, 5.9], ["Rh", 14.69, -5.82, -5.91], ["Rh", 14.74, -5.8, 0.02], ["Rh", 14.74, -5.83, 2.99], ["Rh", 14.73, -5.86, 5.93], ["Rh", 14.76, -2.91, 0.01], ["Rh", 14.75, -2.91, 2.96], ["Rh", 14.73, -0.05, -0.04], ["Rh", 14.69, 0.0, 2.9]]}, "run_times": ["relaxations with the learned potential PET-MAD, and not DFT, 4 runs (187 to 212 atoms): 30 to 43 s each on 4 vCPUs (AMD EPYC).", "PBEsol relaxation, in VASP, 4 runs (187 to 212 atoms): 643 to 1,258 s each on 32 vCPUs (AMD EPYC).", "r²SCAN single point with optical matrix elements, in VASP, 6 runs (187 to 212 atoms): 1,139 to 2,159 s each on 32 vCPUs (AMD EPYC, Intel Xeon).", "PBEsol single point with optical matrix elements, in VASP, 6 runs (187 to 212 atoms): 793 to 2,042 s each on 32 vCPUs (AMD EPYC, Intel Xeon).", "LDA single point with optical matrix elements, in VASP, 6 runs (187 to 212 atoms): 647 to 1,373 s each on 32 vCPUs (AMD EPYC, Intel Xeon)."]}